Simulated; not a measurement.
{"step": "Ni(cyclo[CCHCHCHCH])* → Ni* + cyclo[CCHCHCHCH]*", "face": "Ni(111)", "about": "Part of a network of reactions for the thermal atomic layer deposition of Ni on itself. The slab was cut from the crystal at rev-vdW-DF2's lattice (a = 3.497 Å), and is 6.1 Å thick, with its lowest 50% of atoms held. It's a magnet in rev-vdW-DF2, with up to 0.7 μB on an atom, and the learned potentials that proposed its structures take no spin. In rev-vdW-DF2's tests of this slab with Cl, CO and an adatom, a finer k-mesh than the energies' moved an energy of adsorption by up to 0.01 eV (0.8%), a wider cell (where the site was the same) by 0.007 eV (0.4%), and more held layers by 0.01 eV (0.6%), where the percentages are of those energies' mean size. r²SCAN+rVV10 makes the clean slab a stronger magnet than rev-vdW-DF2 does (0.81 μB an atom against 0.65), and can stand apart on it: counted from CH₄ and H₂, it puts a C atom 0.48 eV higher, against at most 0.13 on the pure metals without spin.", "method": "Plane-wave PAW DFT in our DFT code. rev-vdW-DF2 made the structures and vibrations, from starts that learned potentials proposed, and r²SCAN+rVV10, optB88-vdW and RPBE are single points on those structures. optB88-vdW is close kin to rev-vdW-DF2, so their agreement shows little, and RPBE has no dispersion, so it binds large fragments too weakly. A star marks what is adsorbed. Each fragment is alone in its cell on a clean face, where a film that grows is crowded and rough. Energies are electronic, with no zero-point energy unless they say so. The slab is Ni64, with its lowest 32 atoms held, in a cell of 0.85 nm² by 22.5 Å, with a dipole correction. Its k-mesh is 2×2 shifted for structures and 3×3 shifted for energies, which are extrapolated from a Gaussian smearing of 0.2 eV. Each energy had a search for lower electronic states. rev-vdW-DF2's also tested for a magnet, and the other methods have spin only where it found one. Wavenumbers are with the slab held still, so by the reduced mass the stretch of a bond to one of its atoms is too low, by up to about half where that atom is much the lighter. Reactants and products are each at their lowest found, and apart, from runs that aren't among those timed here. Atoms count as bonded within 1.22 times the sum of their covalent radii plus 0.1 Å, and hollows of different stacking aren't told apart.", "search": "The learned potential PET-MAD began 32 scans, and refined the lowest, which it also tried at 24 other places. Another learned potential climbed from 32 copies of the lowest tops. DFT tried 3 of the lowest paths, and a lower one may exist. Moves between sites and conformers are taken to be faster than the step. One calculator jumped between all these structures, which is the likely cause of any warning on its trajectory's energy.", "known_errors": ["Against 15 barriers of small molecules on Ru, Rh, Ir and NiAl, derived from measurements (three are those of functionals that match molecular beams, one of them RPBE), the mean absolute error was 0.41 eV (46% of the mean size) in rev-vdW-DF2, 0.50 (55%) in r²SCAN+rVV10, 0.35 (39%) in optB88-vdW and 0.16 (18%) in RPBE. On average rev-vdW-DF2 put the 7 from the gas 0.56 eV (77%) too low, the 5 splittings on the surface 0.29 eV (31%) too low and the 3 recombinations 0.28 eV (22%) too high. In rev-vdW-DF2, 29 differences between them of over 0.2 eV (0.87 on average) were 58% off, and 86% had the right sign. So rev-vdW-DF2 missed our pass mark (0.2 eV and 25%, with differences under 50% off and 85% right in sign). RPBE met it. Trends between faces are barely tested. No measured case had a halogen, a precursor or a large ligand, or was on Mo or a silicide.", "In all 26 whole reactions that were checked against tabulated enthalpies (of metal halides, carbonyls and RuO₄), all four methods put the way from the gaseous precursor to the film too far uphill, by a mean 1.6 to 1.9 eV a molecule (47% to 57% of the mean size). Their spread doesn't show this error, and how it's shared among the steps is unknown.", "A random 162 steps were searched again on PET-MAD alone, about three times as hard and from another seed. In rev-vdW-DF2 its top was over 0.1 eV lower (about 14% of a typical barrier) in 24, and that much higher in 11. Only 10 of the lower ones were converged saddles that lead to the products, and those were at most 0.5 eV lower.", "As a test of the program alone, VASP made r²SCAN+rVV10 single points on the same structures for 1099 steps of smaller fragments without spin. Its barriers differed from our DFT code's by a mean 0.004 eV (0.6% of their mean size), and by at most 0.03."], "outcome": "The top is a saddle that was converged on DFT's forces, with a negative curvature along its mode. DFT relaxations from its two sides gave the structures before and after it. Those could stop at 0.05 eV/Å, so either may be a shelf and no true minimum.", "top_above_the_reactants_eV": {"rev-vdW-DF2": 0.81, "r²SCAN+rVV10": 0.8, "optB88-vdW": 0.79, "RPBE": 0.78, "range": "0.03 eV, 4% of their mean size (0.02 eV without RPBE)"}, "reaction_energy_eV": {"rev-vdW-DF2": 0.79, "r²SCAN+rVV10": 0.86, "optB88-vdW": 0.77, "RPBE": 0.7, "range": "0.16 eV, 21% of their mean size (0.09 eV without RPBE)", "signs": "agree"}, "rates": {"about": "By transition-state theory, at kT/h over the highest in free energy of the top and the two sides, with no tunnelling, diffusion or count of equivalent paths. Where two fragments meet, a constant is per site, and is to be multiplied by both coverages. The adsorbate's atoms vibrate harmonically on a rigid slab, with imaginary modes and those under 50 cm⁻¹ raised to that, which understates the entropy of what is loosely bound.", "°C": [200, 300, 400], "forward": {"rev-vdW-DF2_zero_point_change_to_the_top_eV": -0.03, "rev-vdW-DF2_prefactor_over_the_top_at_300_°C_per_s": "3.7e+12", "log10_rate_constant_per_s": {"rev-vdW-DF2": [4.2, 5.7, 6.7], "r²SCAN+rVV10": [4.3, 5.7, 6.8], "optB88-vdW": [4.4, 5.9, 6.9], "RPBE": [4.5, 6.0, 7.0], "range": [0.3, 0.3, 0.3], "range_without_RPBE": [0.2, 0.2, 0.2]}}, "backward": {"rev-vdW-DF2_zero_point_change_to_the_top_eV": -0.01, "rev-vdW-DF2_prefactor_over_the_top_at_300_°C_per_s": "2.2e+12", "log10_rate_constant_per_s": {"rev-vdW-DF2": [12.2, 12.3, 12.3], "r²SCAN+rVV10": [13.0, 12.9, 12.8], "optB88-vdW": [12.2, 12.2, 12.3], "RPBE": [11.6, 11.7, 11.8], "range": [1.4, 1.2, 1.0], "range_without_RPBE": [0.8, 0.7, 0.5]}}}, "in_rev-vdW-DF2": {"apart": {"Ni(cyclo[CCHCHCHCH])*": "Ni to 3 Ni; C to 1 Ni (×5)", "Ni*": "Ni to 3 Ni", "cyclo[CCHCHCHCH]*": "C to 3 Ni; C to 1 Ni (×4)"}, "along_the_path": {"before": {"eV_against_the_top_on_the_structures_mesh": -0.79, "parting_Ni1–C2_Å": 1.87, "bonded": "Ni to 3 Ni; C to 1 Ni (×5)"}, "top": {"eV_against_the_top_on_the_structures_mesh": 0.0, "parting_Ni1–C2_Å": 3.09, "bonded": "Ni to 3 Ni; C to 3 Ni; C to 1 Ni (×4)"}, "after": {"eV_against_the_top_on_the_structures_mesh": 0.0, "parting_Ni1–C2_Å": 3.36, "bonded": "Ni to 3 Ni; C to 3 Ni; C to 1 Ni (×4)"}}, "at_the_top": {"bonds_to_the_slab_Å": {"Ni1–Ni(s)": [2.27, 2.27, 2.33], "C2–Ni(s)": [1.91, 2.22, 2.22], "C3–Ni(s)": [1.96], "C5–Ni(s)": [2.16], "C7–Ni(s)": [2.16], "C9–Ni(s)": [1.96]}, "own_bonds_Å": {"C2–C3": 1.47, "C3–C5": 1.47, "C5–C7": 1.43, "C2–C9": 1.47, "C7–C9": 1.47}, "bader_charge_e": -0.43, "bader_charges_e": {"Ni1": 0.09, "C2": -0.28, "C3": -0.13, "C5": -0.12, "C7": -0.12, "C9": -0.13}, "work_function_eV": {"clean": 5.33, "with_it": 4.24}, "d_band_centre_of_the_bonded_atoms_when_clean_eV": -1.46, "moment_of_the_cell_μB": {"clean": 41.45, "with_it": 40.88}, "largest_move_of_a_slab_atom_Å": 0.27, "wavenumbers_cm-1": "77 88 117 140 150 217 238 343 362 581 590 694 732 753 756 772 843 937 941 990 1024 1075 1206 1217 1290 1339 3056 3057 3091 3103", "structure_Å": "Ni1 0.00 0.00 1.82; C2 2.67 -1.54 1.60; C3 2.80 -2.97 1.92; H4 1.99 -3.59 2.33; C5 4.21 -3.26 2.18; H6 4.57 -4.18 2.65; C7 4.93 -2.02 2.18; H8 5.90 -1.88 2.65; C9 3.98 -0.94 1.92; H10 4.11 0.07 2.33; Ni(s) 1.50 -0.86 0.25; Ni(s) 0.26 1.34 0.00; Ni(s) -1.03 -0.89 0.00; Ni(s) 2.70 -3.04 -0.03; Ni(s) 3.98 -0.81 -0.03; Ni(s) 5.19 -2.99 0.27"}}, "notes": ["In r²SCAN+rVV10 the top lies below the reactants or the products, so the barrier is only the rise to the higher of those."], "doubts": ["Some of these results are doubtful; see the notes after them."], "notes_on_the_results": {"doubts": ["Ni(cyclo[CCHCHCHCH])* has a ring that lies on the slab, and holds its Ni by only one carbon, so it's well on the way to splitting.", "On a rigid slab the saddle has no imaginary mode, so its lowest one is left out of the rates."]}, "run_times": ["a search for a fragment's poses with the learned potential PET-MAD (74 atoms): 926 s on 16 vCPUs (AMD EPYC).", "a search for a step's saddles with the learned potential PET-MAD (74 atoms): 851 s on 16 vCPUs (Intel Xeon).", "rev-vdW-DF2 search for a saddle and its ends in our DFT code, with the learned potential PET-MAD choosing the steps, 2 runs (74 atoms): 378 to 2,243 s each on 16 vCPUs (AMD EPYC).", "rev-vdW-DF2 relaxation of a slab in our DFT code (64 atoms): 78 s on 16 vCPUs (AMD EPYC).", "rev-vdW-DF2 single point on a slab in our DFT code, with a search for lower electronic states, 3 runs (64 to 74 atoms): 145 to 168 s each on 16 vCPUs (AMD EPYC, Intel Xeon).", "r²SCAN+rVV10 single point on a slab in our DFT code, with a search for lower electronic states, 2 runs (64 to 74 atoms): 550 to 1,858 s each on 16 vCPUs (Intel Xeon).", "optB88-vdW single point on a slab in our DFT code, with a search for lower electronic states, 2 runs (64 to 74 atoms): 158 to 217 s each on 16 vCPUs (AMD EPYC).", "RPBE single point on a slab in our DFT code, with a search for lower electronic states, 2 runs (64 to 74 atoms): 316 to 407 s each on 16 vCPUs (Intel Xeon).", "searches for saddles and their ends with a learned potential, and not DFT (74 atoms): 18 s on one shared H100.", "rev-vdW-DF2 force constants of an adsorbate by finite differences in our DFT code, 2 runs (74 atoms): 537 to 687 s each on 16 vCPUs (AMD EPYC)."]}